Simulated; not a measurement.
{"formula": "Cu2MnSnTeSe3", "space_group": "Cm", "property": "electric field gradients and quadrupole couplings", "method": {"name": "r²SCAN+rVV10", "program": "dft", "known_error": "In our tests on 74 crystals, none a known magnet or with a U, 83 quadrupole couplings lay typically 10% from the measured ones, but small ones can be far off, and in four salts with nearly degenerate d orbitals Fe's Mössbauer splittings were mostly 1.6 to 3 times too large."}, "notes": ["The gradients are for atoms at rest. Vzz is the tensor's principal value of largest size. A coupling is the size of eQVzz/h, for the isotope's tabulated quadrupole moment Q (Stone, IAEA, INDC(NDS)-0833, 2021). A site's number counts its element's sites in the structure's order.", "Spin–orbit coupling is left out, which can move the gradients at and beside Sn and Te. In our tests it moved some heavy elements' by next to nothing, and Bi's in Bi₂Se₃ by over half.", "The gradients are those of the magnetic state, whose order, uneven filling of the orbitals or slight distortion can give a site a gradient or an asymmetry that the structure's symmetry forbids. Where it makes a site's atoms differ, the largest is given. An NQR line leaves out the hyperfine field of that order, which would split it.", "The remaining notes are on the crystal's structure and ground state.", "r²SCAN+rVV10 can choose the wrong magnetic order, or give one to a crystal that really has none."], "caution": "Some of these results are doubtful; see the notes after them.", "structure": {"cell": {"a": 8.263, "b": 8.247, "c": 7.08, "beta": 125.23}, "sites": [["Cu", "4b", 0, 0.2373, 0], ["Mn", "2a", 0.5012, 0, 0.5307], ["Sn", "2a", 0.0159, 0, 0.5142], ["Te", "2a", 0.6082, 0, 0.2331], ["Se", "2a", 0.1284, 0, 0.241], ["Se", "4b", 0.1432, 0.2508, 0.7851]], "relaxed_in": "r²SCAN+rVV10", "starting_structure": "a calculated one from the Open Quantum Materials Database"}, "values": {"sites": {"Cu": {"Vzz_1e21_V_per_m2": -0.84, "asymmetry": 0.99, "isotope": "63Cu", "quadrupole_coupling_size_MHz": 4.47, "highest_NQR_line_MHz": 2.57}, "Mn": {"Vzz_1e21_V_per_m2": 1.56, "asymmetry": 0.38, "isotope": "55Mn", "quadrupole_coupling_size_MHz": 12.4, "highest_NQR_line_MHz": 3.63}, "Sn": {"Vzz_1e21_V_per_m2": -2.87, "asymmetry": 0.27}, "Te": {"Vzz_1e21_V_per_m2": 44.7, "asymmetry": 0.08}, "Se1": {"Vzz_1e21_V_per_m2": 25.7, "asymmetry": 0.14}, "Se2": {"Vzz_1e21_V_per_m2": 24.9, "asymmetry": 0.1}}}, "ground_state": {"method": "r²SCAN+rVV10", "program": "dft", "energy_above_hull_meV_per_atom": 41, "magnetic_order": "antiferromagnetic"}, "notes_on_the_results": {"notes": ["By Löwdin's projections, Cu's d orbitals hold 9.82 electrons, and dxy + dx²−y² − (dxz + dyz)/2 − dz² is −0.02, with z along the axis of Vzz. These counts move charge from anions to cations, so they compare only between sites with like neighbours, and to about 0.03 electron. A positive imbalance makes Vzz more positive, but uneven p orbitals, which aren't counted, often outweigh it.", "Where the asymmetry is near 1, Vzz's sign and axis say little.", "The remaining notes are on the crystal's structure and ground state.", "The ground state's band edges weren't searched for again with spin–orbit coupling, so its gap with that may be too wide.", "Calculated moments can open a gap as narrow as this crystal's in one that is really a metal, as r²SCAN's do in TaSe₂, though a real gap may also be wider."]}, "run_times": {"this_property": ["r²SCAN+rVV10 single point with electric field gradients (16 atoms, 210 k-points, spin-polarised): 4.3 min on 16 vCPUs (AMD EPYC).", "r²SCAN+rVV10 single point (16 atoms, 210 k-points, spin-polarised): 5.2 min on 16 vCPUs (AMD EPYC).", "Together these used 2.5 vCPU-hours."]}}